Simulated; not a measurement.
{"title": "A matched pair for the selective deposition of Ru: Ru(tmm)(CO)₃, with SiMe₃(NMe₂) as the inhibitor, on Ru(0001) and on hydroxylated cristobalite", "precursor": "Ru(tmm)(CO)₃ [tricarbonyl(trimethylenemethane)ruthenium]", "inhibitor": "SiMe₃(NMe₂) [(dimethylamino)trimethylsilane]", "co-reactant": "H₂ [hydrogen]", "series": ["Selective deposition: Ru(tmm)(CO)₃ [tricarbonyl(trimethylenemethane)ruthenium], after SiMe₃(NMe₂) [(dimethylamino)trimethylsilane], on two surfaces. The first is bare Ru(0001), and the second is each member in turn"], "method": "Plane-wave PAW DFT, on periodic slabs. Learned potentials quenched any glass and proposed the poses and paths, and r²SCAN+rVV10 refined the lowest, so it gives the structures, bond lengths and charges. The other functionals' energies are single points on those structures, with hybrids only where the slab has a gap. A lower pose or path may exist, and only a few sorts of first reaction were searched. On a layer those were up to three sorts at what is left of the surface, and one attack on the inhibitor.", "known_errors": "Such calculations failed our test of whether they predict a measured selectivity. A kinetic rule, which we fixed beforehand, turned their energies into a call of growth on one surface, on the other, or with no selectivity. It was right for 22 of 50 published cases (44%), where always saying “no selectivity” is right for 25. Of the 25 selective cases it got 6 and had 3 backwards, and it called 9 of the other 25 selective. Where all the functionals agreed it was right for 19 of 38. On 24 further cases it got 11, as does that same guess. This tests the slabs, the energies and that rule together, and says nothing of any one energy's accuracy. The simpler comparisons of rates that are given here weren't tested themselves, and neither they nor the methods' agreement should be read as a forecast of whether or where a film grows. Each surface is one small, ideal patch, which is taken to stay as it is. A rate is that of the most reactive site that was found, however scarce, so a face with few such sites can seem as reactive as one with many. Steps, grain boundaries, dirt, later reactions, the precursor's decomposition in the gas and the growth of nuclei are left out, so a ratio of first steps' rates isn't a film's selectivity. This method's transition states missed our check against measurements: r²SCAN+rVV10 put 18 of 19, mostly of small molecules on silicon and metals, lower against the gas than experiments do, and was off by 0.38 eV on average (76% of their mean size, or 3.7 decades in a rate at 250 °C), and rev-vdW-DF2 by 0.30 eV (59%). A second check judged r²SCAN+rVV10's mean errors by pass marks that we fixed beforehand. Its measurements are mostly of small molecules, and its desorptions mostly of weakly bound ones, near 200 K. The 55 free-energy barriers to desorption from metals were 22% off, mostly too high, which passes, but is no better than guessing one value for all (rev-vdW-DF2 was 30% off, mostly too low, and misses). Without Au and Ag r²SCAN+rVV10's error is 32%, which would miss. The 31 on bare oxides and graphite were 18% off, which passes (rev-vdW-DF2 was 29% off, and misses). The 20 prefactors of desorption were 1.5 decades off, mostly too high, which only just passes, but is no better than guessing one value for all. The 16 free-energy barriers to a first reaction on metals were 26% off, mostly too low, which misses (rev-vdW-DF2 was 26% off, mostly too low, and misses). The 14 free-energy barriers to a layer's decomposition on metals were 51% off, mostly too high, which misses, and is no better than guessing one value for all (rev-vdW-DF2 was 50% off, and misses). The worst was four times too high, in a perfect layer that left its fragments no free site, and 3 more layers gave no value. The 10 chances that a precursor reacts at a collision were 4.2 decades off, too high in 8, which misses, and is no better than guessing one value for all (rev-vdW-DF2 was 4.0 decades off, too high in 8, and misses). About half of those references are our estimates from the dose that saturates a face, whereas the calculation is for its best site. The 12 chances that H₂ or CH₄ reacts at a collision with a metal were 1.6 decades off, too high in 12, which passes (rev-vdW-DF2 was 1.0 decades off, too high in 10, and passes). The 43 full layers' densities were 27% off, which misses. On metals the outcome was right for 42 of 43 molecules that react on heating, and 18 of 27 that leave whole, which misses. Another 5 of its slowest cases hadn't ended. No rate was checked for a precursor of Mo, Ru or Hf, on a native oxide, or for any precursor on a layer.", "definitions": "Energies are electronic ones, in eV, with no zero-point term. A binding energy, a top and a reaction energy count from the surface and the molecule apart, and are negative where they lie lower. A reaction's top is its highest saddle, or what stands in for one, and its products may lie higher still. Its barrier is that top above the whole molecule's bound state, as it's given. No barrier was searched between that state and the gas or a path's start, so the desorption barrier is taken as the binding's size. A reaction's values are those of the site where its path was followed, and its product may lie lower at another. A table of the fastest reaction's rates takes each method's own fastest at each temperature. But on a layer each reaction's way in from the gas was followed too, and gives the top where it's the harder step. A layer's loss counts from the intact layer, with any co-reactant apart. It's that of one of the better-held molecules, so a weaker one may go sooner, and the last ones later. A method that has no value for it is given r²SCAN+rVV10's in the fates. Those and the uptakes are a freshly dosed layer's, before any co-reactant. A star marks what is bound to the surface, and ·H a molecule or ligand that has taken up a hydrogen.", "rates": {"about": "Rates are by transition-state theory, from each named method's energies on r²SCAN+rVV10's structures, with a value for each temperature. The spread is the range of the methods' logarithms. rev-vdW-DF2 and optB88-vdW are close kin, so their agreement shows little. Gases are ideal, with their translation, rigid rotation, symmetry number and spin. Calculated vibrations are r²SCAN+rVV10's harmonic ones, of the whole molecule and of the surface's light atoms that it engages. A small imaginary one counts as real, and any under 50 cm⁻¹ is raised to that. Estimated vibrations come from a rule of ours, which turns a gas's rigid motions into soft vibrations and is fitted to calculated ones, so their prefactors are only typical ones. On 919 calculated states, most of them outside that fit, it misses the free energy's thermal part by 12% on average (about 13-fold in a rate at 280 °C), and by far more with bulky ligands, so it's shifted to match a like calculated state where there is one. For a bulky precursor that is bonded or reacting on an insulator's layer, that shift instead comes from fits of ours to how tightly its structure is held, made on about 4,000 calculated states. With each face left out in turn, they miss those states' thermal part by 5% on average (about threefold in a rate at 250 °C). They're less sure in the most crowded states, and at a top that is no saddle. On a conductor's layer the same fits are used, and are less sure, since they were made on insulators. They're corrected there by half of their mean miss on the clean face, for that precursor or else for others. Every site is taken to cover 0.2 nm², to match the calculated one, to ignore its neighbours and to trap each molecule that strikes it while it's empty. Desorption follows from that by detailed balance. “At once” marks a constant over kT/h, about 10¹³ s⁻¹, where this theory fails and no spread is given. A reaction's rate is how fast an unreacted site is converted for good, if that were its only reaction. A product can fall back until its by-product leaves, or until a further step uses it up, which is assumed to take a second. Only the time that a site spends unreacted is counted, unless a reaction's note says otherwise, so a rate can exceed that step's. A layer's group that leaves as a molecule counts as lost only once it's in the gas. An H atom that splits off an arriving molecule on a metal is assumed not to return. The rate includes the wait for a molecule, so it can't exceed the collisions, and methods that all reach that limit may still differ on the barrier. Tunnelling, other conformers and a weakly bound molecule's free gliding are left out, so the spread isn't the whole error. These are single steps on an ideal face, and not rates of growth.", "celsius": [150, 250, 350], "pressures_Pa": {"precursor": 10, "inhibitor": 100, "co-reactant": 100}}, "surfaces": {"Ru(0001)": {"is": "bare Ru(0001)", "work_function_eV": {"r²SCAN+rVV10": 5.15}}, "hydroxylated cristobalite": {"is": "α-cristobalite SiO₂(101) with 4.9 single silanols per nm²", "slab's_band_edges_from_the_vacuum_eV": {"r²SCAN+rVV10": {"highest_filled": -8.31, "lowest_empty": -1.59}, "HSE06-D3(BJ)": {"highest_filled": -9.17, "lowest_empty": -1.4}}}}, "precursor_on_the_clean_surfaces": {"Ru(0001)": {"cell": "1.01 nm², 64 atoms before the gas, 3×3 k-points and 540 eV", "doubts": ["Some of these results are doubtful; see the notes after them."], "whole_molecule": {"held_by": "10 bonds between its C and the face's Ru, 3 bonds between its Ru and the face's Ru and 1 bond between its O and the face's Ru", "shortest_distances_Å": {"its C to the face's Ru": 2.0, "its Ru to the face's Ru": 2.66, "its O to the face's Ru": 2.19}, "its_most_stretched_bond": "Ru–C, by 61%", "bader_charge_of_the_bound_molecule_e": -1.39, "binding_energy_eV": {"r²SCAN+rVV10": -4.17, "rev-vdW-DF2": -3.54, "optB88-vdW": -3.2, "spread": "0.97 eV (23%)"}, "vibrations": "calculated", "desorption": {"log10_prefactor_per_second_at_250_C": 18.9, "log10_rate_constant_per_second": {"r²SCAN+rVV10": [-32.3, -22.5, -15.8], "rev-vdW-DF2": [-24.7, -16.3, -10.7], "optB88-vdW": [-20.7, -13.1, -8.0], "spread": [11.6, 9.4, 7.8]}}}, "fastest_reaction_by_r²SCAN+rVV10_at_250_C": {"equation": "Ru(tmm)(CO)₃ → C₇H₅O₃Ru* + H*, by C–H scission", "doubts": ["Its top is the highest structure on the lowest way through all that DFT's search calculated, and may be no true saddle.", "Some of these results are doubtful; see the notes after them."], "sort": "scission of one of its C–H bonds", "lengths_at_its_top_Å": {"C–H, parting": 1.57}, "bader_charge_of_the_gas's_atoms_at_its_end_e": -1.74, "reaction_energy_eV": {"r²SCAN+rVV10": -4.55, "rev-vdW-DF2": -3.88, "optB88-vdW": -3.49, "spread": "1.06 eV (23%)"}, "vibrations": "calculated", "log10_prefactor_per_second_at_250_C": 13.1, "notes_on_the_results": {"doubts": ["An approximate top stands in for its transition state, so its rate is rough."]}}, "other_reactions": [{"equation": "Ru(tmm)(CO)₃ → Ru(tmm)(CO)₂* + CO*", "doubts": ["Some of these results are doubtful; see the notes after them."], "r²SCAN+rVV10": {"reaction_energy_eV": -4.26}, "notes_on_the_results": {"doubts": ["At 250 °C its product mostly falls back.", "Its top has no imaginary vibration among the atoms that were moved, so it's very flat, or needs more of the face to move.", "Its reaction energy is that of a lower form of the product, to which no way was calculated."]}}], "notes_on_the_results": {"doubts": ["The bound molecule has a bond far longer than in the gas (Ru–C, by 61%), so it's only loosely called whole. Its binding, and the barriers that count from it, are those of a molecule that has already opened or partly come apart."]}}, "hydroxylated cristobalite": {"cell": "1.63 nm², 112 atoms before the gas, 1×1 k-points and 540 eV", "whole_molecule": {"held_by": "1 hydrogen bond between its O and the face's H", "shortest_distances_Å": {"its O to the face's H": 2.05}, "bader_charge_of_the_bound_molecule_e": 0.04, "binding_energy_eV": {"r²SCAN+rVV10": -0.59, "rev-vdW-DF2": -0.5, "optB88-vdW": -0.7, "HSE06-D3(BJ)": -0.66, "ωB97M-V": -0.59, "spread": "0.20 eV (34%)"}, "vibrations": "calculated", "desorption": {"log10_prefactor_per_second_at_250_C": 16.7, "log10_rate_constant_per_second": {"r²SCAN+rVV10": [11.0, 12.1, 12.8], "rev-vdW-DF2": [12.1, 13.0, "at once"], "optB88-vdW": [9.7, 11.0, 11.9], "HSE06-D3(BJ)": [10.3, 11.5, 12.3], "ωB97M-V": [11.0, 12.1, 12.8], "spread": [2.4, 2.0, null]}}}, "fastest_reaction_by_r²SCAN+rVV10_at_250_C": {"equation": "O–H* + Ru(tmm)(CO)₃ → O–Ru(CO)₃(tmm·H)*", "doubts": ["Some of these results are doubtful; see the notes after them."], "sort": "addition of the face's O–H to its tmm ligand and its Ru", "lengths_at_its_top_Å": {"O–H, parting": 0.99, "H–C, forming": 1.86, "Ru–O, forming": 2.68}, "bader_charge_of_the_gas's_atoms_at_its_end_e": 0.7, "reaction_energy_eV": {"r²SCAN+rVV10": -0.98, "rev-vdW-DF2": -0.81, "optB88-vdW": -1.1, "HSE06-D3(BJ)": -0.94, "ωB97M-V": -1.04, "spread": "0.29 eV (30%)"}, "vibrations": "calculated", "log10_prefactor_per_second_at_250_C": 11.6, "notes_on_the_results": {"doubts": ["Its saddle is very loose, or another motion's.", "Its reaction energy is that of a lower form of the product, to which no way was calculated."]}}, "other_reactions": [{"equation": "Ru(tmm)(CO)₃ → Ru(tmm)(CO)₂* + CO", "r²SCAN+rVV10": {"reaction_energy_with_the_by_product_in_the_gas_eV": 0.94}, "notes_on_the_results": {"doubts": ["A path with a saddle 0.43 eV lower was passed over, for its poorer product or its other stages."]}}]}}, "inhibitor_on_the_clean_surfaces": {"Ru(0001)": {"cell": "1.01 nm², 64 atoms before the gas, 3×3 k-points and 510 eV", "whole_molecule": {"held_by": "1 bond between its N and the face's Ru", "shortest_distances_Å": {"its N to the face's Ru": 2.35}, "its_most_stretched_bond": "Si–N, by 5%", "bader_charge_of_the_bound_molecule_e": 0.03, "binding_energy_eV": {"r²SCAN+rVV10": -1.45, "rev-vdW-DF2": -1.1, "optB88-vdW": -1.15, "spread": "0.35 eV (24%)"}, "vibrations": "calculated", "desorption": {"log10_prefactor_per_second_at_250_C": 18.7, "log10_rate_constant_per_second": {"r²SCAN+rVV10": [1.7, 5.0, 7.2], "rev-vdW-DF2": [5.9, 8.4, 10.0], "optB88-vdW": [5.3, 7.9, 9.6], "spread": [4.2, 3.4, 2.8]}}}, "fastest_reaction_by_r²SCAN+rVV10_at_250_C": {"equation": "SiMe₃(NMe₂) → C₅H₁₄NSi* + H*, by C–H scission", "doubts": ["Some of these results are doubtful; see the notes after them."], "sort": "scission of one of its C–H bonds", "lengths_at_its_top_Å": {"C–H, parting": 1.45}, "bader_charge_of_the_gas's_atoms_at_its_end_e": -0.6, "reaction_energy_eV": {"r²SCAN+rVV10": -2.25, "rev-vdW-DF2": -1.81, "optB88-vdW": -1.68, "spread": "0.57 eV (25%)"}, "vibrations": "calculated", "log10_prefactor_per_second_at_250_C": 12.0, "notes_on_the_results": {"doubts": ["Its reaction energy is that of a lower form of the product, to which no way was calculated."]}}, "other_reactions": [{"equation": "SiMe₃(NMe₂) → SiMe₃* + NMe₂*", "doubts": ["Some of these results are doubtful; see the notes after them."], "r²SCAN+rVV10": {"reaction_energy_eV": -2.14}, "notes_on_the_results": {"doubts": ["No path was found.", "On its path the molecule comes near its periodic image, so the values include that contact.", "Its reaction energy is that of a lower form of the product, to which no way was calculated."]}}]}, "hydroxylated cristobalite": {"cell": "1.63 nm², 112 atoms before the gas, 1×1 k-points and 540 eV", "whole_molecule": {"held_by": "1 hydrogen bond between its N and the face's H", "shortest_distances_Å": {"its N to the face's H": 1.57}, "bader_charge_of_the_bound_molecule_e": 0.11, "binding_energy_eV": {"r²SCAN+rVV10": -1.02, "rev-vdW-DF2": -0.97, "optB88-vdW": -1.18, "HSE06-D3(BJ)": -1.05, "ωB97M-V": -0.98, "spread": "0.21 eV (21%)"}, "vibrations": "calculated", "desorption": {"log10_prefactor_per_second_at_250_C": 18.1, "log10_rate_constant_per_second": {"r²SCAN+rVV10": [6.9, 9.1, 10.5], "rev-vdW-DF2": [7.6, 9.6, 10.9], "optB88-vdW": [5.0, 7.5, 9.2], "HSE06-D3(BJ)": [6.6, 8.8, 10.3], "ωB97M-V": [7.5, 9.5, 10.9], "spread": [2.6, 2.1, 1.7]}}}, "fastest_reaction_by_r²SCAN+rVV10_at_250_C": {"equation": "O–H* + SiMe₃(NMe₂) → O–SiMe₃* + HNMe₂", "sort": "exchange of its NMe₂ with the face's O–H", "lengths_at_its_top_Å": {"O–H, parting": 2.14, "H–N, forming": 1.02, "Si–O, forming": 2.27}, "reaction_energy_with_the_by_product_in_the_gas_eV": {"r²SCAN+rVV10": -0.92, "rev-vdW-DF2": -0.83, "optB88-vdW": -0.96, "HSE06-D3(BJ)": -1.0, "ωB97M-V": -0.92, "spread": "0.17 eV (18%)"}, "desorption_barrier_of_the_by_product_eV": {"r²SCAN+rVV10": 0.31, "rev-vdW-DF2": 0.23, "optB88-vdW": 0.36, "HSE06-D3(BJ)": 0.28, "ωB97M-V": 0.33, "spread": "0.13 eV (42%)"}, "vibrations": "calculated", "log10_prefactor_per_second_at_250_C": 11.4}}}, "inhibitor_layers": {"Ru(0001)": {"form": "a layer of SiC₅H₁₄N from SiMe₃(NMe₂), held by C–Ru and N–Ru bonds (SiMe₃(NMe₂) → SiC₅H₁₄N* + ½ H₂)", "molecules_in_the_cell": 3, "molecules_per_nm2": 1.9, "height_Å": 5.4, "bonds_to_the_face": {"C–Ru": {"for_each_molecule": 3.0, "mean_Å": 2.33}, "N–Ru": {"for_each_molecule": 1.0, "mean_Å": 2.34}}, "share_of_the_face_hidden_from_above": 0.8, "widest_opening_from_above_Å": 1.8, "widest_opening_with_one_missing_Å": 7.6, "energy_of_adding_the_first_eV": {"r²SCAN+rVV10": -1.65, "rev-vdW-DF2": -1.35, "optB88-vdW": -1.29, "spread": "0.36 eV (22%)"}, "loss_by_heat": {"equation": "C₅H₁₄NSi* → CH₂* + C₄H₁₂NSi*", "doubts": ["Only the scission of one of each molecule's Si–C bonds was searched. Its other bonds may part far sooner.", "Some of these results are doubtful; see the notes after them."], "reaction_energy_eV": {"r²SCAN+rVV10": -0.73, "rev-vdW-DF2": -0.68, "optB88-vdW": -0.59, "spread": "0.14 eV (19%)"}, "vibrations": "calculated and estimated", "log10_rate_of_crossing_its_top_per_molecule_per_second": {"r²SCAN+rVV10": [10.1, 10.6, 11.0], "rev-vdW-DF2": [10.3, 10.8, 11.1], "optB88-vdW": [9.4, 10.1, 10.5], "spread": [0.9, 0.7, 0.6]}, "notes_on_the_results": {"doubts": ["By r²SCAN+rVV10 at 250 °C its product mostly falls back, so its rate of crossing is an upper limit on its decomposing by this path.", "Another proposed path, which might be lower, came to nothing in DFT.", "In C₅H₁₄NSi* → CH₂* + C₄H₁₂NSi* nothing was followed to the gas. Its products were reached by no joined path, and may still lie far above their lowest places. So the molecule may decompose nearly as fast as it crosses that top.", "Its reaction energy is that of a lower form of the product, to which no way was calculated."]}}, "loss_by_H₂": {"equation": "C₅H₁₄NSi* + H₂ → SiMe₃(NMe₂) + H*", "doubts": ["Some of these results are doubtful; see the notes after them."], "reaction_energy_with_the_by_product_in_the_gas_eV": {"r²SCAN+rVV10": 0.61, "rev-vdW-DF2": 0.45, "optB88-vdW": 0.54, "spread": "0.16 eV (26%)"}, "vibrations": "calculated", "log10_rate_per_molecule_per_second": {"r²SCAN+rVV10": [-1.6, 2.5, 4.5], "rev-vdW-DF2": [1.6, 3.6, 3.9], "optB88-vdW": [2.0, 3.4, 3.5], "spread": [3.6, 1.1, 1.0]}, "notes_on_the_results": {"doubts": ["This is of H₂'s binding. The face has rearranged under the bound molecule, in that 2 of its Ru–C and 1 of its Ru–H bonds parted. The binding includes that, and no barrier to it was searched for.", "This is of H₂'s binding. The bound molecule has a bond far longer than in the gas (H–H, by 31%), so it's only loosely called whole.", "The layer is crowded, in that its weakest molecule gains 0.4 eV less than a lone one in r²SCAN+rVV10. Any one molecule's loss can relieve that, so a fast loss may only thin the layer."]}}}, "hydroxylated cristobalite": {"form": "a layer of SiC₃H₉ from SiMe₃(NMe₂), held by Si–O bonds, in place of some of the face's H (SiMe₃(NMe₂) + H* → SiC₃H₉* + C₂H₇N)", "molecules_in_the_cell": 4, "molecules_per_nm2": 2.5, "height_Å": 3.4, "bonds_to_the_face": {"Si–O": {"for_each_molecule": 1.0, "mean_Å": 1.67}}, "share_of_the_face_hidden_from_above": 0.76, "widest_opening_from_above_Å": 2.5, "widest_opening_with_one_missing_Å": 5.7, "face's_protons_left_in_the_cell": {"O–H": 4}, "energy_of_adding_the_first_eV": {"r²SCAN+rVV10": -1.01, "rev-vdW-DF2": -0.94, "optB88-vdW": -1.08, "HSE06-D3(BJ)": -1.1, "ωB97M-V": -1.03, "spread": "0.16 eV (16%)"}, "loss_by_heat": {"equation": "C₃H₉OSi* + H* → C₃H₁₀OSi", "reaction_energy_with_the_by_product_in_the_gas_eV": {"r²SCAN+rVV10": 5.28, "rev-vdW-DF2": 4.84, "optB88-vdW": 5.2, "HSE06-D3(BJ)": 5.39, "ωB97M-V": 5.31, "spread": "0.55 eV (10%)"}, "vibrations": "calculated", "log10_rate_per_molecule_per_second": {"r²SCAN+rVV10": [-43.0, -31.3, -23.3], "rev-vdW-DF2": [-37.7, -27.0, -19.7], "optB88-vdW": [-42.1, -30.5, -22.7], "HSE06-D3(BJ)": [-44.3, -32.3, -24.2], "ωB97M-V": [-43.3, -31.5, -23.5], "spread": [6.6, 5.3, 4.5]}, "notes_on_the_results": {"doubts": ["Its energy rises all the way to its products, with no transition state."]}}}}, "precursor_on_a_full_layer": {"Ru(0001)": {"note": "These take the layer as given, though r²SCAN+rVV10 doesn't show it to stay at 150 or 250 or 350 °C.", "cell": "1.57 nm², with 163 atoms in the slab and its layer, 2×2 k-points and a cutoff of 540 eV", "not_searched": ["No attack on the inhibitor was searched, since none of the usual sorts suits it and this precursor."], "whole_molecule": {"held_by": "no bond or hydrogen bond, going by distances", "shortest_distances_Å": {"its O to an inhibitor's H": 2.4}, "height_of_its_Ru_above_the_undisturbed_layer's_highest_heavy_atom_Å": 2.3, "bader_charge_of_the_bound_molecule_e": -0.02, "binding_energy_eV": {"r²SCAN+rVV10": -0.45, "rev-vdW-DF2": -0.33, "optB88-vdW": -0.55, "spread": "0.22 eV (49%)"}, "vibrations": "estimated", "desorption": {"log10_rate_constant_per_second": {"r²SCAN+rVV10": ["at once", "at once", "at once"], "rev-vdW-DF2": ["at once", "at once", "at once"], "optB88-vdW": [12.3, "at once", "at once"]}}}, "notes_on_the_results": {"doubts": ["The whole precursor binds more strongly once it has entered between the inhibitors, which is listed as a reaction."]}}}, "precursor_on_a_layer_with_one_molecule_missing": {"Ru(0001)": {"note": "These take the layer as given, though r²SCAN+rVV10 doesn't show it to stay at 150 or 250 or 350 °C.", "cell": "1.57 nm², with 142 atoms in the slab and its layer, 2×2 k-points and a cutoff of 540 eV", "not_searched": ["No further reaction was searched, since in the learned potential the precursor reacts freely with the face itself."], "whole_molecule": {"held_by": "bonding of its C to the face's Ru, bonding of its Ru to the face's Ru and bonding of its O to the face's Ru", "shortest_distances_Å": {"its Ru to the face's Ru": 2.62, "its C to the face's Ru": 1.95}, "height_of_its_Ru_above_the_undisturbed_layer's_highest_heavy_atom_Å": -2.3, "bader_charge_of_the_bound_molecule_e": -1.38, "binding_energy_eV": {"r²SCAN+rVV10": -3.9, "rev-vdW-DF2": -3.33, "optB88-vdW": -3.19, "spread": "0.71 eV (18%)"}, "vibrations": "estimated", "desorption": {"log10_prefactor_per_second_at_250_C": 19.0, "log10_rate_constant_per_second": {"r²SCAN+rVV10": [-27.3, -18.4, -12.4], "rev-vdW-DF2": [-20.4, -12.9, -7.8], "optB88-vdW": [-18.8, -11.6, -6.7], "spread": [8.5, 6.8, 5.7]}}}, "fastest_reaction_by_r²SCAN+rVV10_at_250_C": {"equation": "Ru(tmm)(CO)₃ → Ru(tmm)(CO)₂* + CO*", "doubts": ["Some of these results are doubtful; see the notes after them."], "sort": "scission of its Ru–CO bond", "vibrations": "estimated", "notes_on_the_results": {"doubts": ["Its energy rises all the way to its products, with no transition state. By r²SCAN+rVV10 at 250 °C its product mostly falls back, so its rate rests on the assumed further step, and would be higher if that is quicker, as when its parts move apart on the metal or one of them desorbs."]}}}, "hydroxylated cristobalite": {"cell": "1.63 nm², with 148 atoms in the slab and its layer, 1×1 k-points and a cutoff of 540 eV", "not_searched": ["No attack on the inhibitor was searched, since none of the usual sorts suits it and this precursor."], "whole_molecule": {"held_by": "hydrogen bonding of its O to the face's H", "shortest_distances_Å": {"its O to the face's H": 2.27}, "height_of_its_Ru_above_the_undisturbed_layer's_highest_heavy_atom_Å": 0.5, "bader_charge_of_the_bound_molecule_e": 0.01, "binding_energy_eV": {"r²SCAN+rVV10": -0.76, "rev-vdW-DF2": -0.63, "optB88-vdW": -0.95, "HSE06-D3(BJ)": -0.77, "ωB97M-V": -0.8, "spread": "0.32 eV (42%)"}, "vibrations": "estimated", "desorption": {"log10_prefactor_per_second_at_250_C": 17.6, "log10_rate_constant_per_second": {"r²SCAN+rVV10": [9.9, 11.4, 12.3], "rev-vdW-DF2": [11.4, 12.6, "at once"], "optB88-vdW": [7.6, 9.5, 10.8], "HSE06-D3(BJ)": [9.7, 11.2, 12.2], "ωB97M-V": [9.4, 11.0, 12.0], "spread": [3.8, 3.1, null]}}}, "fastest_reaction_by_r²SCAN+rVV10_at_250_C": {"equation": "O–H* + Ru(tmm)(CO)₃ → O–Ru(CO)₃(tmm·H)*", "doubts": ["Some of these results are doubtful; see the notes after them."], "sort": "addition of the face's O–H to its tmm ligand and its Ru", "lengths_at_its_top_Å": {"O–H, parting": 1.0, "H–C, forming": 1.79, "Ru–O, forming": 2.72}, "vibrations": "calculated and estimated", "log10_prefactor_per_second_at_250_C": 12.1, "notes_on_the_results": {"doubts": ["By r²SCAN+rVV10 at 250 °C its product mostly falls back, so its rate rests on the assumed further step, and would be higher if that is quicker."]}}, "other_reactions": [{"equation": "Ru(tmm)(CO)₃ → Ru(tmm)(CO)₂* + CO", "r²SCAN+rVV10": {"reaction_energy_with_the_by_product_in_the_gas_eV": 1.01}}]}}, "comparison": {"about": "These are calculated steps on ideal slabs, and no forecast of whether or where a film grows, even where the methods agree. A rule that we built on such steps called 22 of 50 published cases of selective deposition rightly (44%), where always saying “no selectivity” gets 25. What follows comes from the same states as the rates above. The precursor's uptake is how often an empty site gains it for at least a second. Where the bound molecule stays that long, every collision is assumed to count, less any that a calculated saddle before that state turns back. Otherwise it's the collisions times the chance of its likeliest reaction that leaves its central atom there. It has a range where a product can fall back or carry that atom off, or where the whole molecule, if it ignored its neighbours, would fill most sites but leaves within a second, as the further step that uses that state up takes a second or no time. Where r²SCAN+rVV10 has a by-product leave within that second, its calculated exit is the further step, and gives no range. By our own criterion the inhibitor stays where a lone molecule takes the layer's form within 100 s at 100 Pa, and then can't return to the gas within a second. A form that loses an H to a metal, or an acidic one to a bare metallic nitride's N or a metal's adsorbed O (whose hop to the metal is assumed), stays instead unless it's over 0.2 eV uphill in free energy, with that H adsorbed or gone as H₂ at 0.1 Pa, and always where we lack the H's energy. The layer is then taken to be complete, unless heat removes one of its molecules, or takes one over the top of a scission on a metal (other than a β hydrogen's), within a second, which may only thin it, and the precursor then has no rate. Nor has it where a form that wouldn't last crosses such a top, or loses one of two fragments other than H, sooner than it returns to the gas. Otherwise, where no form stays the surface is taken to be clean, though a few molecules may still break there, and where only another form does, whose layer wasn't calculated, the precursor has no rate. A layer is full by our own cut-off on what a further molecule gains, and a missing molecule's site is as it was before the inhibitor came. Further bonds, cross-links and reactions of a molecule's leftover ligands are left out, and only a few sorts of loss were searched. A form that has given off a by-product is assumed not to return, though on a hydroxylated oxide it might, by taking a neighbouring OH's proton.", "the_inhibitor's_fate": {"Ru(0001)": {"note": "These leave out a possible way of decomposing, which wasn't searched.", "r²SCAN+rVV10": ["thins or decomposes", "thins or decomposes", "thins or decomposes"], "rev-vdW-DF2": ["thins or decomposes", "thins or decomposes", "thins or decomposes"], "optB88-vdW": ["thins or decomposes", "thins or decomposes", "thins or decomposes"]}, "hydroxylated cristobalite": {"r²SCAN+rVV10": ["stays", "stays", "stays"], "rev-vdW-DF2": ["stays", "stays", "stays"], "optB88-vdW": ["stays", "stays", "stays"], "HSE06-D3(BJ)": ["stays", "stays", "stays"], "ωB97M-V": ["stays", "stays", "stays"]}}, "log10_of_the_precursor's_uptake_on_Ru(0001)_over_that_on_hydroxylated cristobalite": {"without the inhibitor": {"r²SCAN+rVV10": [11.8, 10.6, "9.7 to 11.0"], "rev-vdW-DF2": [13.0, 11.7, "10.4 to 12.4"], "optB88-vdW": [10.1, 9.3, "8.5 to 10.0"], "spread": [2.9, 2.4, 2.4]}}, "at_250_C": {"the inhibitor": "By r²SCAN+rVV10, on Ru(0001) the inhibitor thins or decomposes, and on hydroxylated cristobalite it stays. On Ru(0001) heat breaks up a better-held molecule of the layer in very roughly 10^-11 s (C₅H₁₄NSi* → CH₂* + C₄H₁₂NSi*, -0.7 eV), though its fragments may rejoin. What that leaves can differ from the calculated gap. On Ru(0001) H₂ removes a better-held molecule of the layer in about 10^-3 s (C₅H₁₄NSi* + H₂ → SiMe₃(NMe₂) + H*, +0.6 eV), which may only thin it, as it's crowded. What that leaves can differ from the calculated gap. On hydroxylated cristobalite one more molecule would still lower the free energy, by about 0.4 eV, so a real layer may be denser, and may block better. On hydroxylated cristobalite no rate is given for the layer's loss by H₂.", "without the inhibitor": "By r²SCAN+rVV10, on Ru(0001) the precursor binds by 4.2 eV and stays, and is assumed to be taken up at every collision, which is an upper limit, as any barrier on its way in is left out. On Ru(0001) its bound state already has a bond far longer than in the gas, and so is partly reacted. On hydroxylated cristobalite the precursor is taken up by reacting (O–H* + Ru(tmm)(CO)₃ → O–Ru(CO)₃(tmm·H)*), at about 10^-6 s⁻¹. On hydroxylated cristobalite that reaction may have an easier way than the one that is given, so the rate may be too low. Its calculated uptake is at least tenfold faster on Ru(0001) by all 3 methods."}}, "run_times": {"about": "Measured hours of all the calculations that this pair draws on, most of which other records share. A card is a GPU.", "programs": ["dft", "dft", "PET-MAD-S 1.6.0", "dft-python", "simple-dftd3 1.7"], "r²SCAN+rVV10": {"core_hours": 1839.93}, "rev-vdW-DF2": {"core_hours": 171.57}, "optB88-vdW": {"core_hours": 184.88}, "HSE06-D3(BJ)": {"core_hours": 67.49, "card_hours": 0.01}, "ωB97M-V": {"core_hours": 348.34, "card_hours": 0.02}, "searches, and other runs": {"core_hours": 702.33, "card_hours": 0.26}}}